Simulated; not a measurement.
{"formula": "K2VSe3", "space_group": "P-1", "property": "band gap", "method": {"name": "HSE06, without phonons or spin–orbit coupling", "program": "dft", "known_error": "In our tests on 44 magnetic insulators of 3d metals, HSE06 missed the measured gap, mostly an edge of absorption, by 0.7 eV on average, and was usually too wide."}, "notes": ["Whether the gap is direct is judged in the zone of the magnetic cell, which is twice as large as the crystal's primitive cell and folds its bands.", "HSE06 can open a false gap in a magnetic chalcogenide, pnictide or intermetallic compound of V, Cr, Fe, Co or Ni that is really a metal, or make a real gap far too wide: in one of our tests three times the measured one.", "The remaining notes are on the crystal's structure and ground state.", "r²SCAN+rVV10 can choose the wrong magnetic order, or give one to a crystal that really has none."], "values": {"band_gap_eV": 2.13, "gap_type": "indirect", "least_direct_gap_eV": 2.19, "sizes_of_the_largest_moments_within_atomic_spheres_μB": {"V": 0.79}}, "structure": {"cell": {"a": 6.907, "b": 7.275, "c": 8.442, "alpha": 73.62, "beta": 69.58, "gamma": 67.15}, "sites": [["K", "2i", 0.0879, 0.1886, 0.1395], ["K", "2i", 0.3556, 0.5471, 0.3106], ["V", "2i", 0.373, 0.0521, 0.6718], ["Se", "2i", 0.151, 0.3691, 0.722], ["Se", "2i", 0.2743, 0.9336, 0.4866], ["Se", "2i", 0.3889, 0.8196, 0.9153]], "relaxed_in": "r²SCAN+rVV10", "starting_structure": "a calculated one from the Open Quantum Materials Database"}, "ground_state": {"method": "r²SCAN+rVV10", "program": "dft", "energy_above_hull_meV_per_atom": 11, "band_gap_eV": 0.86, "magnetic_order": "antiferromagnetic"}, "run_times": {"this_property": ["HSE06 single point with band energies (24 atoms, 12 k-points, bands at 6 k-points, spin-polarised): 42 s on 32 vCPUs (AMD EPYC)."]}}